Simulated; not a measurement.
{"material": "amorphous Sc₂Ti₂O₇ on monolayer MoS₂", "family": "amorphous insulators on monolayer channels", "design": {"channel": "MoS2", "host": "Ti", "guest": "Sc", "share": 0.5, "nitrogen": 0}, "what": "one periodic stack of amorphous Sc₂Ti₂O₇ and monolayer MoS₂, with two interfaces", "formula": "Mo12Sc22Ti22H8O81S24", "method": "A stack is periodic, with one perfect trigonal prismatic sheet of 12 formula units between the two faces of a film of the insulator. The film was melted and quenched alone by the learned potential PET-MAD, with every mass set to 25 u, and four hydrogens on each face, which extra anions balance (two H₂O in an oxide). Restraints kept it within 21 Å, the anions apart, and each hydrogen on an anion near its face. That potential, with D3's dispersion, laid the sheet on the film and set the stack's height. Then r²SCAN+rVV10 relaxed its atoms for up to about eight steps at Γ, and r²SCAN at one other k-point lined up the sheet and the film's middle by the potentials at their atoms. The insulator's edges are medians over 6 cells of the glass alone, which PET-MAD quenched and r²SCAN relaxed. They are from PBE0 with 1/ε∞ of exact exchange, in one snapshot of PET-MAD's zero-point and 300 K vibrations. The sheet is cut from the 2H crystal, as r²SCAN+rVV10 relaxes that. Its edges are the free sheet's in HSE06, each moved as spin–orbit coupling moves r²SCAN's. The code is our DFT code, but for the crystal, the spin–orbit shifts and the glass's ε∞, which are VASP's.", "check_against_measurements": {"summary": "This method failed its check, against 20 barriers for holes by photoemission on MoS₂ and WS₂ of one or more layers. A change of insulator was 1.31 eV off (root mean square), where 0.5 was allowed and predicting no change gives 1.28. The values were 1.0 eV off, and the worst, one each of TiO₂ and ZnO, 2.5 eV. Three changes of channel on silica were 0.95 eV off, against 0.57. Six conduction edges by internal photoemission were from 0.4 eV too low to 1.4 eV too high. These figures are from before hydrogen was tethered to the anions in the melt. The channel's gap, which the barrier for electrons subtracts, is unchecked, as are the density, the permittivity and the bonds.", "properties": {}}, "caveats": ["The barriers rest on the dipoles of the film's faces, which the potential and the assumed amount of hydrogen set, and the standard errors leave that out. The potential feels no long-range field, and nothing keeps a film unpolarised. So a stack's barriers are for the film's middle, between faces whose own can differ by 2 eV. An insulator that is grown on a sheet may meet it quite differently, and its screening of the sheet's gap isn't included.", "A stack has a gap if r²SCAN gives it over 0.3 eV at its one k-point. The others are averaged in, and the mean is unsound if they are the majority.", "By our own rule, a cell is partly crystallised if its cations' strongest Bragg peak is over half a perfect crystal's. Glassy ones have 0.15 to 0.4 of it, and some lie between.", "The hybrid's gaps of these glasses can miss those of real films by about 2 eV either way. Silica's is 9.9 eV against a measured 8.9 (Afanas'ev and Stesmans, 2000).", "The quick quench leaves defects in some films, such as molecules of water, or silicon with under four anions."], "against_photoemission": "This very pair wasn't compared. In the check's TiO₂ on monolayer MoS₂, the barrier for holes is within 0.1 eV of one group's measured value. In the check's TiO₂ on multilayer MoS₂, the barrier for holes is 2.49 eV above one group's measured value. Those two groups' measurements conflict by about 2.5 eV, once the calculated change with thickness is allowed for. This design may miss by another amount.", "this_stack": {"electron_barrier_ev": 1.419, "hole_barrier_ev": 1.581, "r2scan_gap_at_one_k_point_ev": 2.083}, "mean_of_all_stacks": {"electron_barrier_ev": 1.314, "hole_barrier_ev": 1.682, "percent_with_a_gap": 100.0}, "partly_crystallised": false, "strongest_bragg_peak_of_the_cations": 0.235, "closest_pair_across_without_hydrogen": {"atoms": "S–O", "angstrom": 2.94}, "hydrogens_on_no_anion": 0, "oxygens_with_two_or_more_hydrogens": 2, "quench_ps": 14.1, "structure_from_learned_potential": {"lattice_angstrom": [[11.0, 0.0, 0.0], [-5.5, 9.526, 0.0], [0.0, 0.0, 23.616]], "sites_fractional": [["Mo", 0.1589, 0.6586, 0.0581], ["S", 0.8281, 0.3252, 0.9938], ["S", 0.8254, 0.3235, 0.1226], ["Mo", 0.3264, 0.9943, 0.058], ["S", 0.9926, 0.6591, 0.9924], ["S", 0.994, 0.6599, 0.1244], ["Mo", 0.1605, 0.1587, 0.0587], ["S", 0.8274, 0.825, 0.9935], ["S", 0.828, 0.8263, 0.1252], ["Mo", 0.3267, 0.4917, 0.0587], ["S", 0.9942, 0.1581, 0.9927], ["S", 0.994, 0.1592, 0.1246], ["Mo", 0.494, 0.8254, 0.059], ["S", 0.1609, 0.4923, 0.9922], ["S", 0.1592, 0.4926, 0.1234], ["Mo", 0.4935, 0.3263, 0.0587], ["S", 0.1593, 0.9924, 0.9925], ["S", 0.1603, 0.993, 0.1245], ["Mo", 0.66, 0.659, 0.0595], ["S", 0.327, 0.3257, 0.9929], ["S", 0.3268, 0.3256, 0.1246], ["Mo", 0.8277, 0.992, 0.059], ["S", 0.4937, 0.6586, 0.9934], ["S", 0.4923, 0.6591, 0.1252], ["Mo", 0.6583, 0.1569, 0.0584], ["S", 0.3275, 0.826, 0.9928], ["S", 0.3259, 0.8279, 0.123], ["Mo", 0.8265, 0.4936, 0.0587], ["S", 0.494, 0.1607, 0.9922], ["S", 0.4929, 0.1595, 0.1241], ["Mo", 0.9942, 0.8261, 0.0588], ["S", 0.6596, 0.4938, 0.9935], ["S", 0.6599, 0.4921, 0.1249], ["Mo", 0.9951, 0.3248, 0.0582], ["S", 0.6606, 0.9911, 0.9934], ["S", 0.6605, 0.9924, 0.1247], ["Sc", 0.6846, 0.3755, 0.3422], ["O", 0.152, 0.5545, 0.7213], ["O", 0.0057, 0.306, 0.5342], ["Ti", 0.3275, 0.8476, 0.2508], ["O", 0.6915, 0.333, 0.4274], ["O", 0.9471, 0.4565, 0.2346], ["O", 0.3759, 0.5586, 0.7696], ["O", 0.0449, 0.3747, 0.3343], ["Ti", 0.0836, 0.1617, 0.6658], ["Sc", 0.153, 0.8268, 0.5394], ["O", 0.4776, 0.1607, 0.6768], ["Sc", 0.7559, 0.0985, 0.6646], ["O", 0.9063, 0.8137, 0.2848], ["O", 0.5446, 0.4161, 0.7492], ["O", 0.393, 0.8508, 0.3272], ["Sc", 0.579, 0.0394, 0.3114], ["O", 0.5796, 0.5998, 0.671], ["Ti", 0.5028, 0.6329, 0.8289], ["O", 0.9489, 0.2021, 0.6946], ["O", 0.759, 0.2716, 0.6446], ["O", 0.3974, 0.696, 0.8593], ["Sc", 0.4975, 0.017, 0.5485], ["Ti", 0.0557, 0.8754, 0.6716], ["Ti", 0.3293, 0.8963, 0.4069], ["O", 0.0115, 0.4865, 0.4341], ["O", 0.3471, 0.1174, 0.4118], ["O", 0.3105, 0.2869, 0.4951], ["Ti", 0.6085, 0.4093, 0.8276], ["O", 0.211, 0.9126, 0.2531], ["Ti", 0.7011, 0.1711, 0.4199], ["Sc", 0.9835, 0.6054, 0.7273], ["Ti", 0.3647, 0.1605, 0.6248], ["Sc", 0.0118, 0.6502, 0.3949], ["O", 0.8796, 0.3847, 0.7611], ["Ti", 0.1902, 0.5892, 0.642], ["O", 0.2011, 0.069, 0.6737], ["O", 0.5486, 0.2133, 0.8028], ["O", 0.3103, 0.9642, 0.5992], ["Ti", 0.0456, 0.4811, 0.5092], ["O", 0.307, 0.5775, 0.326], ["O", 0.5311, 0.0289, 0.4034], ["Sc", 0.5514, 0.7943, 0.602], ["O", 0.3334, 0.9336, 0.4876], ["Ti", 0.8275, 0.9732, 0.3755], ["O", 0.9081, 0.7478, 0.7173], ["O", 0.7404, 0.2216, 0.3432], ["O", 0.7324, 0.3825, 0.8823], ["O", 0.1, 0.1635, 0.5908], ["O", 0.3699, 0.7343, 0.6507], ["O", 0.1951, 0.4367, 0.629], ["O", 0.4884, 0.6462, 0.4195], ["Sc", 0.565, 0.5336, 0.5867], ["Ti", 0.4827, 0.7147, 0.3466], ["Sc", 0.3928, 0.4384, 0.7076], ["Sc", 0.1021, 0.9471, 0.3105], ["O", 0.7146, 0.7471, 0.5863], ["Ti", 0.0928, 0.2407, 0.3132], ["O", 0.5553, 0.9777, 0.6291], ["O", 0.1974, 0.2867, 0.725], ["O", 0.6508, 0.9074, 0.3436], ["O", 0.2113, 0.3104, 0.3783], ["Sc", 0.187, 0.4762, 0.3973], ["O", 0.7405, 0.496, 0.2689], ["O", 0.62, 0.0144, 0.8618], ["O", 0.4654, 0.1909, 0.5424], ["O", 0.4283, 0.5904, 0.56], ["O", 0.0084, 0.5666, 0.6383], ["Ti", 0.6354, 0.5948, 0.4213], ["Sc", 0.6676, 0.3569, 0.51], ["Ti", 0.708, 0.6196, 0.7294], ["O", 0.2831, 0.716, 0.4231], ["O", 0.2079, 0.1577, 0.297], ["O", 0.8054, 0.598, 0.3723], ["Sc", 0.379, 0.6752, 0.4927], ["Sc", 0.2511, 0.6513, 0.8004], ["Ti", 0.8254, 0.4456, 0.618], ["O", 0.504, 0.9857, 0.2342], ["O", 0.0725, 0.6227, 0.3187], ["O", 0.8737, 0.4543, 0.5378], ["O", 0.6588, 0.713, 0.7766], ["O", 0.0047, 0.8272, 0.5967], ["Sc", 0.3568, 0.2582, 0.3585], ["O", 0.6885, 0.1628, 0.506], ["O", 0.1643, 0.801, 0.6923], ["Ti", 0.3161, 0.1321, 0.486], ["O", 0.1394, 0.3507, 0.2435], ["O", 0.9947, 0.7369, 0.4718], ["O", 0.6628, 0.4275, 0.5885], ["O", 0.8938, 0.9561, 0.5109], ["O", 0.0136, 0.9867, 0.3922], ["O", 0.1808, 0.6494, 0.5483], ["O", 0.7743, 0.7965, 0.4193], ["Sc", 0.9333, 0.4744, 0.8381], ["O", 0.7731, 0.541, 0.7993], ["O", 0.658, 0.0954, 0.7384], ["O", 0.0945, 0.4395, 0.8302], ["O", 0.669, 0.8021, 0.8786], ["O", 0.8303, 0.0993, 0.4291], ["O", 0.922, 0.0816, 0.314], ["Ti", 0.8778, 0.9055, 0.588], ["Sc", 0.6676, 0.2992, 0.7232], ["O", 0.1377, 0.9938, 0.5027], ["O", 0.1615, 0.8589, 0.3766], ["Ti", 0.9706, 0.8887, 0.4575], ["O", 0.5953, 0.6614, 0.311], ["O", 0.3907, 0.8869, 0.7687], ["Sc", 0.3802, 0.9166, 0.6795], ["O", 0.5237, 0.8553, 0.5275], ["O", 0.5144, 0.4829, 0.8621], ["Sc", 0.2265, 0.3566, 0.5533], ["O", 0.631, 0.5274, 0.4892], ["O", 0.7856, 0.0136, 0.5932], ["O", 0.5408, 0.4333, 0.3744], ["O", 0.9359, 0.9666, 0.666], ["O", 0.2179, 0.4756, 0.4831], ["O", 0.4984, 0.2019, 0.3076], ["O", 0.3847, 0.3401, 0.6219], ["O", 0.0679, 0.6586, 0.8075], ["Ti", 0.7598, 0.6521, 0.3011], ["Ti", 0.5405, 0.0421, 0.7975], ["Ti", 0.1332, 0.5295, 0.2782], ["O", 0.7743, 0.4953, 0.6879], ["Sc", 0.8499, 0.1179, 0.5182], ["O", 0.2561, 0.6641, 0.2286], ["Sc", 0.0619, 0.3573, 0.7524], ["H", 0.9072, 0.3777, 0.2089], ["H", 0.2062, 0.3517, 0.2169], ["H", 0.8727, 0.4796, 0.2454], ["H", 0.4744, 0.1979, 0.268], ["H", 0.6704, 0.0853, 0.8899], ["H", 0.6922, 0.3179, 0.9134], ["H", 0.754, 0.8329, 0.8571], ["H", 0.6477, 0.8795, 0.8764]]}, "structure_after_r2scan": {"lattice_angstrom": [[11.0, 0.0, 0.0], [-5.5, 9.526, 0.0], [0.0, 0.0, 23.616]], "sites_fractional": [["Mo", 0.162, 0.6552, 0.0562], ["S", 0.8302, 0.321, 0.9913], ["S", 0.8277, 0.319, 0.1214], ["Mo", 0.329, 0.9897, 0.0559], ["S", 0.9949, 0.6543, 0.99], ["S", 0.9962, 0.6556, 0.1229], ["Mo", 0.1624, 0.1551, 0.0564], ["S", 0.8294, 0.8213, 0.9912], ["S", 0.8304, 0.8225, 0.1235], ["Mo", 0.3293, 0.4892, 0.0568], ["S", 0.9958, 0.1543, 0.9901], ["S", 0.9965, 0.1551, 0.123], ["Mo", 0.4955, 0.8215, 0.0571], ["S", 0.1633, 0.4888, 0.99], ["S", 0.1618, 0.4888, 0.122], ["Mo", 0.4964, 0.3228, 0.0567], ["S", 0.1617, 0.9884, 0.9901], ["S", 0.1627, 0.9892, 0.1225], ["Mo", 0.6623, 0.6558, 0.0576], ["S", 0.3296, 0.3226, 0.9906], ["S", 0.3289, 0.3219, 0.1229], ["Mo", 0.8298, 0.9884, 0.057], ["S", 0.496, 0.6552, 0.9911], ["S", 0.4949, 0.6553, 0.1237], ["Mo", 0.6609, 0.1531, 0.0566], ["S", 0.3295, 0.8221, 0.9902], ["S", 0.3278, 0.8238, 0.1218], ["Mo", 0.829, 0.4891, 0.0568], ["S", 0.4963, 0.1565, 0.9899], ["S", 0.4952, 0.1553, 0.1227], ["Mo", 0.9962, 0.8218, 0.0567], ["S", 0.6627, 0.4909, 0.9913], ["S", 0.6626, 0.4886, 0.1234], ["Mo", 0.9972, 0.3212, 0.0563], ["S", 0.6626, 0.987, 0.9914], ["S", 0.6628, 0.9881, 0.1231], ["Sc", 0.6834, 0.3739, 0.3427], ["O", 0.1503, 0.5557, 0.722], ["O", 0.0058, 0.3077, 0.5342], ["Ti", 0.3256, 0.847, 0.252], ["O", 0.6915, 0.3323, 0.4279], ["O", 0.9449, 0.4538, 0.2341], ["O", 0.3749, 0.5623, 0.7699], ["O", 0.0465, 0.3773, 0.3346], ["Ti", 0.0863, 0.1714, 0.6652], ["Sc", 0.1526, 0.8268, 0.541], ["O", 0.4772, 0.1601, 0.6776], ["Sc", 0.7546, 0.0981, 0.6659], ["O", 0.9079, 0.8148, 0.2869], ["O", 0.5434, 0.4181, 0.7487], ["O", 0.39, 0.8543, 0.3283], ["Sc", 0.5784, 0.0395, 0.3118], ["O", 0.5752, 0.6028, 0.671], ["Ti", 0.5014, 0.6363, 0.829], ["O", 0.9485, 0.2062, 0.6947], ["O", 0.7584, 0.2724, 0.6455], ["O", 0.3987, 0.7028, 0.8593], ["Sc", 0.498, 0.0166, 0.5498], ["Ti", 0.0542, 0.882, 0.6728], ["Ti", 0.3291, 0.8979, 0.4076], ["O", 0.0105, 0.4861, 0.4338], ["O", 0.3453, 0.1151, 0.4127], ["O", 0.3125, 0.2882, 0.4955], ["Ti", 0.6051, 0.4119, 0.8266], ["O", 0.2116, 0.9155, 0.2534], ["Ti", 0.7018, 0.1714, 0.4201], ["Sc", 0.9828, 0.6102, 0.7269], ["Ti", 0.3658, 0.1625, 0.6255], ["Sc", 0.0126, 0.6515, 0.3958], ["O", 0.8787, 0.3883, 0.7613], ["Ti", 0.1874, 0.5842, 0.6429], ["O", 0.2014, 0.0747, 0.6732], ["O", 0.5468, 0.2148, 0.8026], ["O", 0.3109, 0.9644, 0.6001], ["Ti", 0.0444, 0.4818, 0.5091], ["O", 0.3076, 0.5813, 0.3264], ["O", 0.5315, 0.0288, 0.4042], ["Sc", 0.5476, 0.7909, 0.6044], ["O", 0.3332, 0.9329, 0.4889], ["Ti", 0.8283, 0.9725, 0.3757], ["O", 0.9037, 0.7498, 0.7167], ["O", 0.7405, 0.2216, 0.3435], ["O", 0.731, 0.3852, 0.881], ["O", 0.0994, 0.1656, 0.5898], ["O", 0.3645, 0.7326, 0.6511], ["O", 0.1934, 0.4302, 0.6315], ["O", 0.4888, 0.6486, 0.4199], ["Sc", 0.5646, 0.5342, 0.5867], ["Ti", 0.4849, 0.7153, 0.3471], ["Sc", 0.3909, 0.441, 0.7077], ["Sc", 0.1033, 0.949, 0.3115], ["O", 0.7131, 0.7487, 0.5874], ["Ti", 0.0932, 0.2418, 0.3135], ["O", 0.5543, 0.9752, 0.6313], ["O", 0.196, 0.2902, 0.7265], ["O", 0.6498, 0.9065, 0.3434], ["O", 0.2108, 0.3115, 0.379], ["Sc", 0.188, 0.478, 0.3975], ["O", 0.7414, 0.495, 0.27], ["O", 0.6226, 0.0172, 0.8621], ["O", 0.4655, 0.1908, 0.5435], ["O", 0.4239, 0.5872, 0.5607], ["O", 0.0083, 0.5671, 0.6384], ["Ti", 0.6353, 0.5946, 0.4217], ["Sc", 0.6673, 0.355, 0.5106], ["Ti", 0.7059, 0.6228, 0.7298], ["O", 0.2796, 0.7159, 0.4238], ["O", 0.2092, 0.1599, 0.298], ["O", 0.8043, 0.596, 0.3735], ["Sc", 0.378, 0.6763, 0.4934], ["Sc", 0.2485, 0.6537, 0.8013], ["Ti", 0.8241, 0.4463, 0.6185], ["O", 0.5026, 0.9824, 0.2347], ["O", 0.07, 0.6235, 0.3186], ["O", 0.8725, 0.4539, 0.5383], ["O", 0.6565, 0.7175, 0.7761], ["O", 0.0057, 0.8321, 0.598], ["Sc", 0.3557, 0.2585, 0.3605], ["O", 0.6879, 0.1623, 0.5068], ["O", 0.1606, 0.8051, 0.6938], ["Ti", 0.3163, 0.1319, 0.4872], ["O", 0.1408, 0.3527, 0.2439], ["O", 0.9959, 0.738, 0.4732], ["O", 0.6614, 0.427, 0.5887], ["O", 0.8928, 0.9551, 0.5117], ["O", 0.015, 0.99, 0.3933], ["O", 0.1801, 0.6487, 0.5481], ["O", 0.7764, 0.7974, 0.4189], ["Sc", 0.9303, 0.4798, 0.838], ["O", 0.7711, 0.5451, 0.7989], ["O", 0.6594, 0.0995, 0.74], ["O", 0.0925, 0.4463, 0.8312], ["O", 0.6703, 0.8049, 0.8789], ["O", 0.8292, 0.0978, 0.4292], ["O", 0.9231, 0.0822, 0.3144], ["Ti", 0.8765, 0.9081, 0.5891], ["Sc", 0.6684, 0.3014, 0.7238], ["O", 0.1384, 0.9945, 0.5043], ["O", 0.1595, 0.8593, 0.378], ["Ti", 0.9723, 0.8903, 0.4585], ["O", 0.5966, 0.6577, 0.3139], ["O", 0.3901, 0.8906, 0.7686], ["Sc", 0.3767, 0.9162, 0.6803], ["O", 0.5223, 0.8537, 0.5297], ["O", 0.5132, 0.4865, 0.8619], ["Sc", 0.226, 0.3586, 0.5524], ["O", 0.6309, 0.5275, 0.4897], ["O", 0.7863, 0.0176, 0.5932], ["O", 0.5402, 0.4317, 0.3763], ["O", 0.9367, 0.9737, 0.6665], ["O", 0.2177, 0.4765, 0.4829], ["O", 0.4957, 0.1993, 0.3096], ["O", 0.3856, 0.3416, 0.6231], ["O", 0.0658, 0.6634, 0.8067], ["Ti", 0.7623, 0.6517, 0.3027], ["Ti", 0.5398, 0.0445, 0.7983], ["Ti", 0.1312, 0.5303, 0.2782], ["O", 0.7731, 0.4975, 0.688], ["Sc", 0.8499, 0.1184, 0.5183], ["O", 0.2537, 0.664, 0.2284], ["Sc", 0.058, 0.358, 0.7541], ["H", 0.9046, 0.3733, 0.2091], ["H", 0.2081, 0.3541, 0.2175], ["H", 0.8696, 0.4756, 0.2453], ["H", 0.4649, 0.1916, 0.2707], ["H", 0.6803, 0.0903, 0.8886], ["H", 0.6894, 0.3108, 0.9085], ["H", 0.7553, 0.8332, 0.8575], ["H", 0.6512, 0.8839, 0.8762]]}, "definitions": "The barrier for holes is the channel's valence edge less the insulator's, and that for electrons is the insulator's conduction edge less the channel's. By our own rule, the glass's valence edge passes over one filled level for every 20 anions, which in oxides usually puts it 0.2 to 0.7 eV under the highest, and with nitrogen can put it further. Its conduction edge passes over up to as many empty levels that are spread over fewer than ten atoms.", "run_times": ["r²SCAN and HSE06 on the channel in our DFT code, 2 runs (3 to 12 atoms): 8 to 30 s each on 16 vCPUs (AMD EPYC, Intel Xeon).", "melt, quench and vibrations of the glass with PET-MAD, 6 runs (110 atoms): 2,311 to 3,301 s each on 4 vCPUs (AMD EPYC).", "r²SCAN relaxation of the glass in our DFT code, 6 runs (110 atoms): 186 to 826 s each on 16 vCPUs (AMD EPYC, Intel Xeon).", "levels of the glass in our DFT code, once with HSE06 and twice with dielectric-dependent PBE0, 6 runs (110 atoms): 238 to 871 s each on 16 vCPUs (AMD EPYC, Intel Xeon).", "melt and quench of the film with PET-MAD, 16 runs (133 atoms): 945 to 2,440 s each on 4 vCPUs (AMD EPYC, Intel Xeon).", "relaxation of the sheet on the film with PET-MAD and D3, 16 runs (169 atoms): 344 to 1,598 s each on 4 vCPUs (AMD EPYC, Intel Xeon).", "r²SCAN+rVV10 relaxation of the stack in our DFT code, 16 runs (169 atoms): 71 to 302 s each on 16 vCPUs (AMD EPYC, Intel Xeon)."]}